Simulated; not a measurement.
{"formula": "IrSi", "space_group": "Pnma", "property": "relaxed structure and ground state", "method": {"name": "SCAN", "program": "VASP 6.6.1", "in_general": "The crystal is relaxed with density functional theory in VASP, a plane-wave PAW code, using SCAN, a meta-GGA functional, with spin. DFT starts from a learned potential's guess (PET-MAD or PET-OMat) where that lies near the starting structure, and from the starting structure too where the guess goes far. A few collinear magnetic orders are tried wherever a moment survives, and the relaxation keeps the starting symmetry unless such an order lowers it. All this is at 0 K, for perfectly ordered crystals, without zero-point energy, spin–orbit coupling, a Hubbard U or long-range dispersion forces. VASP gives the energies, forces and stresses, and our own optimiser moves the atoms and the cell, with the stress corrected for the finite cutoff."}, "values": {"volume_Å3_per_atom": 13.92, "density_g_per_cm3": 13.14, "formation_energy_eV_per_atom": -0.771, "band_gap_eV": 0.0, "magnetic_order": "none"}, "structure": {"cell": {"a": 5.493, "b": 3.273, "c": 6.195}, "sites": [["Ir", "4c", 0.004, 0.25, 0.2062], ["Si", "4c", 0.1835, 0.25, 0.566]], "relaxed_in": "SCAN", "starting_structure": "a measured one from the Crystallography Open Database", "before_relaxation": {"space_group": "Pnma", "cell": {"a": 5.558, "b": 3.211, "c": 6.273}, "sites": [["Ir", "4c", 0.005, 0.25, 0.2], ["Si", "4c", 0.19, 0.25, 0.57]]}}, "measured": ["Measured at an unlisted temperature: a = 5.558 Å, b = 3.211 Å and c = 6.273 Å (Korst et al., Journal of Physical Chemistry 61, 1541, 1957; COD 1527672). The relaxed volume is 0.5% smaller. In the measured cell, the relaxed fractional coordinates put every atom within 0.05 Å of its measured place."], "notes_on_the_results": {"notes": ["Relaxed IrSi: space group Pnma, 8 atoms in the primitive cell, 13.92 Å³ per atom, 13.14 g/cm³", "Neighbours: Ir has 6 Si (2 at 2.39, 2 at 2.44 and 2 at 2.53 Å) and 4 Ir (2 at 2.80 and 2 at 3.03 Å). Si has 6 Ir (2 at 2.39, 2 at 2.44 and 2 at 2.53 Å) and 2 Si at 2.72 Å.", "Formation energy: −0.771 eV per atom, from fcc Ir (space group Fm-3m) and Si (space group Fd-3m).", "Magnetism: no moments. No lower state came from starting with parallel spins.", "Band gap (SCAN): none, so it is a metal. The density of states at the Fermi level, averaged over about 0.1 eV, is 0.37 per eV per atom."]}, "run_times": {"this_calculation": ["VASP, SCAN single point, 4 runs (8 atoms): from 67 s (224 k-points, light settings) to 3.5 min (224 k-points, spin-polarised, light settings) on 4 vCPUs (AMD EPYC), summing to 8.4 min.", "The learned potential PET-OMat, finite-difference Hessian to precondition DFT's relaxation, 2 runs (8 atoms): 9 to 14 s each on 4 vCPUs.", "VASP, SCAN relaxation, 2 runs (8 atoms): 1.8 min (420 k-points, 3 steps) and 3.7 min (168 k-points, 7 steps) on 16 vCPUs (AMD EPYC).", "VASP, SCAN single point with band energies (8 atoms, 420 k-points, bands at 198 k-points): 3.8 min on 16 vCPUs (AMD EPYC).", "Together these used 3.1 vCPU-hours."]}}